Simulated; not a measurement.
{"formula": "Ca3Mg2Ga4", "space_group": "C2/m", "property": "relaxed structure and formation energy", "method": {"name": "r²SCAN", "program": "dft", "known_error": "On alloys and other crystals with few anions or none in our tests, it missed measured formation enthalpies by 0.05 eV per atom and volumes by 1.5% on average. Its competing phases and elements may have used any of our builds. Put on one zero, their energies agreed within 0.13 meV per atom in nine of ten, but about one magnetic run in fifty ended in another state."}, "notes": ["A learned potential took the relaxation's first steps, and DFT finished it. No distortion of lower symmetry was looked for, except any that an order of spins or orbitals brings, so the crystal may be unstable against one.", "The hull is built from a list of measured and predicted phases of these elements, in the same method. Most of those were relaxed by a learned potential and then loosely by DFT, which in a few left the potential's cell as it was.", "The states at the Fermi level are averaged over about 0.1 eV.", "A label such as Ca1 counts that element's sites, in the structure's order.", "The formation energy is relative to fcc Ca, hcp Mg and α-Ga.", "Our list of phases has no other structure of this formula, so none was compared."], "structure": {"cell": {"a": 11.595, "b": 4.465, "c": 8.865, "beta": 109.56}, "sites": [["Ca", "2a", 0, 0, 0], ["Ca", "4i", 0.3758, 0, 0.3057], ["Mg", "4i", 0.3236, 0, 0.6557], ["Ga", "4i", 0.075, 0, 0.4196], ["Ga", "4i", 0.2684, 0, 0.9366]], "relaxed_in": "r²SCAN", "before_relaxation": {"source": "a calculated one from the Alexandria database", "space_group": "C2/m", "cell": {"a": 11.552, "b": 4.539, "c": 8.922, "beta": 110.63}, "sites": [["Ca", "2a", 0, 0, 0], ["Ca", "4i", 0.3718, 0, 0.3069], ["Mg", "4i", 0.3255, 0, 0.6565], ["Ga", "4i", 0.0711, 0, 0.4119], ["Ga", "4i", 0.2672, 0, 0.9336]]}}, "values": {"formation_energy_eV_per_atom": -0.424, "energy_above_hull_meV_per_atom": 40, "cohesive_energy_eV_per_atom": 2.76, "band_gap_eV": 0.0, "states_at_fermi_level_per_eV_per_atom": 0.39, "unenhanced_sommerfeld_coefficient_mJ_per_K2_per_mol_of_atoms": 0.91, "density_g_per_cm3": 3.44, "volume_Å3_per_atom": 24.02, "magnetic_order": "none", "dimensions_of_bonding": 3, "is_polar": false, "nearest_neighbours_Å": {"Ga–Ga": 2.59, "Mg–Ga": 2.71, "Ca–Ga": 3.09}, "neighbours": {"Ca1": "8 Ga (2 at 3.34, 4 at 3.39 and 2 at 3.52 Å) and 4 Mg at 3.78 Å", "Ca2": "7 Ga at 3.09 to 3.21 Å, 4 Mg (2 at 3.31, 1 at 3.35 and 1 at 3.39 Å) and 1 Ca at 3.68 Å", "Mg": "4 Ga (2 at 2.71, 1 at 2.77 and 1 at 2.94 Å), 6 Ca at 3.31 to 3.78 Å and 2 Mg at 3.52 Å", "Ga1": "1 Ga at 2.59 Å, 3 Mg (2 at 2.71 and 1 at 2.94 Å) and 5 Ca (2 at 3.13, 2 at 3.21 and 1 at 3.52 Å)", "Ga2": "2 Ga at 2.60 Å, 1 Mg at 2.77 Å and 6 Ca at 3.09 to 3.39 Å"}, "lowest_mixture_of_other_formulas": [{"formula": "CaMgGa", "space_group": "P-62m", "share_of_atoms": 0.667, "formation_energy_eV_per_atom": -0.395, "structure_is_from": "Alexandria"}, {"formula": "CaGa2", "space_group": "P6_3/mmc", "share_of_atoms": 0.333, "formation_energy_eV_per_atom": -0.601, "structure_is_from": "the Materials Project"}], "energy_above_that_mixture_meV_per_atom": 40}, "notes_on_the_results": {"notes": ["No moments survive from a start with parallel spins."]}, "run_times": {"relaxation_and_ground_state": ["The learned potential PET-MAD, first guess at the structure, which DFT may not use (9 atoms): 12 s on 4 vCPUs (Intel Xeon).", "r²SCAN single point, 2 runs (9 atoms): 9 s (180 k-points, light settings) and 19 s (50 k-points, spin-polarised) on 4 vCPUs (AMD EPYC).", "r²SCAN single point, 2 runs (9 atoms): 8 s (180 k-points, spin-polarised, light settings) and 9 s (480 k-points) on 16 vCPUs (AMD EPYC).", "r²SCAN relaxation (9 atoms, 192 k-points, 6 steps): 12 s on 16 vCPUs (AMD EPYC).", "r²SCAN single point with band energies (9 atoms, 240 k-points, bands at 282 k-points): 17 s on 16 vCPUs (AMD EPYC).", "Together these used 15 vCPU-minutes."]}}